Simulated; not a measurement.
{"formula": "Ag3TeSe", "space_group": "R32", "property": "electric field gradients and quadrupole couplings", "method": {"name": "r²SCAN", "program": "dft", "known_error": "In our tests on 74 crystals, 83 quadrupole couplings of various elements lay typically 10% from the measured ones, and within 25% four times in five, though small ones can be far off."}, "notes": ["The gradients are for atoms at rest. Vzz is the tensor's principal value of largest size.", "Spin–orbit coupling is left out, which can move the gradients at and beside Te. In our tests it moved some heavy elements' by next to nothing, and Bi's in Bi₂Se₃ by over half.", "The remaining notes are on the crystal's structure and ground state.", "r²SCAN puts Cu's and Ag's filled d levels too high, so such a compound's gap is typically 0.6 to 1.1 eV too narrow, and can close."], "caution": "Some of these results are doubtful; see the notes after them.", "values": {"sites": {"Ag": {"Vzz_1e21_V_per_m2": 4.46, "asymmetry": 0.09, "Vzz_axis": "at 68° to its shortest bond (to Se)"}, "Te": {"Vzz_1e21_V_per_m2": 46.4, "asymmetry": 0.0}, "Se": {"Vzz_1e21_V_per_m2": 12.3, "asymmetry": 0.0}}}, "structure": {"cell": {"a": 7.205, "c": 15.754}, "sites": [["Ag", "18f", 0.0256, 0.2572, 0.2467], ["Te", "6c", 0, 0, 0.0998], ["Se", "6c", 0, 0, 0.3782]], "relaxed_in": "r²SCAN", "starting_structure": "a calculated one from the Alexandria database"}, "ground_state": {"method": "r²SCAN", "program": "dft", "energy_above_hull_meV_per_atom": 40, "magnetic_order": "none"}, "notes_on_the_results": {"notes": ["Among the atoms of Ag, Vzz lies along 6 different directions.", "By Löwdin's projections, Ag's d orbitals hold 9.86 electrons, and dxy + dx²−y² − (dxz + dyz)/2 − dz² is −0.01, with z along the axis of Vzz. These counts move charge from anions to cations, so they compare only between sites with like neighbours, and to about 0.03 electron. A positive imbalance makes Vzz more positive, but uneven p orbitals, which aren't counted, often outweigh it.", "At Te and Se, a coarser mesh of k-points may change the gradient by up to a quarter, or by 0.04 × 10²¹ V/m² where it is small."]}, "run_times": {"this_property": ["r²SCAN single point with electric field gradients, 2 runs (10 atoms): 21 s (900 k-points) and 26 s (12×12×12 k-mesh) on 16 vCPUs (AMD EPYC).", "r²SCAN single point (10 atoms, 500 k-points): 55 s on 4 vCPUs (AMD EPYC).", "Together these used 16 vCPU-minutes."]}}